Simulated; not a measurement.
{"formula": "CoIrAsO6", "space_group": "P-31c", "property": "electric field gradients and quadrupole couplings", "method": {"name": "r²SCAN+U (U = 2.3 eV on Co)", "program": "dft", "known_error": "These runs use the DFT code's usual PAW data, as the ground state did."}, "notes": ["The gradients are for atoms at rest. Vzz is the tensor's principal value of largest size. A coupling is the size of eQVzz/h, for the isotope's tabulated quadrupole moment Q (Stone, IAEA, INDC(NDS)-0833, 2021).", "Spin–orbit coupling is left out, which can move the gradients at and beside Ir. In our tests it moved some heavy elements' by next to nothing, and Bi's in Bi₂Se₃ by over half.", "The gradients are those of the magnetic state, whose order, uneven filling of the orbitals or slight distortion can give a site a gradient or an asymmetry that the structure's symmetry forbids. Where it makes a site's atoms differ, the largest is given. An NQR line leaves out the hyperfine field of that order, which would split it.", "The gradient at Ir depends on how its open d shell is filled, which spin–orbit coupling, left out here, can change. In our tests on four salts of Fe with nearly degenerate d orbitals, the splittings were mostly 1.6 to 3 times too large.", "The remaining notes are on the crystal's structure and ground state.", "The magnetic orders were compared without spin–orbit coupling, which is strong on Ir, and can change which is lowest.", "r²SCAN+U can choose the wrong magnetic order, or give one to a crystal that really has none."], "caution": "Some of these results are doubtful; see the notes after them.", "values": {"sites": {"Co": {"Vzz_1e21_V_per_m2": 9.15, "asymmetry": 0.0, "isotope": "59Co", "quadrupole_coupling_size_MHz": 92.9, "highest_NQR_line_MHz": 19.9}, "Ir": {"Vzz_1e21_V_per_m2": 3.5, "asymmetry": 0.0, "Vzz_axis": "along c", "isotope": "191Ir", "quadrupole_coupling_size_MHz": 69.1, "highest_NQR_line_MHz": 34.6}, "As": {"Vzz_1e21_V_per_m2": 2.74, "asymmetry": 0.0, "isotope": "75As", "quadrupole_coupling_size_MHz": 20.6, "highest_NQR_line_MHz": 10.3}, "O": {"Vzz_1e21_V_per_m2": -10.0, "asymmetry": 0.45, "isotope": "17O", "quadrupole_coupling_size_MHz": 6.21, "highest_NQR_line_MHz": 1.8}}}, "structure": {"cell": {"a": 4.98, "c": 8.719}, "sites": [["Co", "2b", 0, 0, 0], ["Ir", "2c", "1/3", "2/3", 0.25], ["As", "2d", "2/3", "1/3", 0.25], ["O", "12i", 0.0165, 0.3623, 0.6344]], "relaxed_in": "r²SCAN+U (U = 2.3 eV on Co)", "starting_structure": "a calculated one from the Alexandria database"}, "ground_state": {"method": "r²SCAN+U", "program": "dft", "energy_above_hull_meV_per_atom": 61, "magnetic_order": "ferrimagnetic", "kind_of_order_is_decided_in_this_method": false}, "notes_on_the_results": {"notes": ["By Löwdin's projections in the DFT code, Ir's d orbitals hold 6.80 electrons, and dxy + dx²−y² − (dxz + dyz)/2 − dz² is −0.15, with z along the axis of Vzz. These counts move charge from anions to cations, so they compare only between sites with like neighbours, and to about 0.03 electron. A positive imbalance makes Vzz more positive, but uneven p orbitals, which aren't counted, often outweigh it.", "The gradient at Ir is less sure than the known error says.", "At Co, As and O, a coarser mesh of k-points may change the gradient by up to a quarter, or by 0.04 × 10²¹ V/m² where it is small.", "The remaining notes are on the crystal's structure and ground state.", "The magnetic order is undecided, since the lowest states are too close to rank with confidence.", "The Co and Ir ions lie on a symmetry axis and, by a rough count from the net moment, may have their d level partly filled, and no run started from a Jahn–Teller distortion that alternates from ion to ion. So r²SCAN+U could have missed a gap that needs such a distortion, or an order of the orbitals or charges.", "The electrons with a U may settle in several states, and this is the lowest that a search found in this cell.", "The crystal comes out as a metal with its U, which suits insulators: a U favours moments, and an order of charges or orbitals that would open a gap can be missed.", "We don't give the band gap with spin–orbit coupling, which is in doubt."]}, "run_times": {"this_property": ["r²SCAN+U single point with electric field gradients (18 atoms, 1,296 k-points, spin-polarised): 2.8 min on 16 vCPUs (Intel Xeon).", "r²SCAN+U single point with electric field gradients on a coarser k-mesh as a check (18 atoms, 600 k-points, spin-polarised): 3.0 min on 4 vCPUs (Intel Xeon).", "r²SCAN+U single point (18 atoms, 600 k-points, spin-polarised): 47 s on 16 vCPUs (AMD EPYC).", "Together these used 69 vCPU-minutes."]}}